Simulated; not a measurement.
{"formula": "Y3Pd12Ga", "space_group": "P4/mmm", "property": "Bader charges", "method": {"name": "r²SCAN, with Bader's analysis of the density", "program": "our DFT code", "known_error": "In our tests on over 100 crystals, our DFT code's and VASP's mean charges of an element differed by 0.01 e in the median, and by about 0.3 e at most, in perchlorates, where our DFT code's match a calculation with all the electrons."}, "notes": ["Sites are numbered by element in the order of the structure's list, and are given only where an element's atoms differ by 0.05 e or more.", "A Bader charge is not an oxidation state: in a salt it's usually smaller, and in an alloy it also counts how the atoms share the space.", "Our own script averages the atoms' charges, and gives any maximum of the density on a bond between two like atoms of a non-metal or metalloid to those atoms.", "Electrons between the atoms, as in an electride, count as an atom's unless the density has a maximum there."], "structure": {"cell": {"a": 4.076, "c": 15.944}, "sites": [["Y", "1a", 0, 0, 0], ["Y", "2g", 0, 0, 0.2583], ["Pd", "1c", 0.5, 0.5, 0], ["Pd", "1d", 0.5, 0.5, 0.5], ["Pd", "2h", 0.5, 0.5, 0.2581], ["Pd", "4i", 0, 0.5, 0.1289], ["Pd", "4i", 0, 0.5, 0.3882], ["Ga", "1b", 0, 0, 0.5]], "relaxed_in": "r²SCAN", "starting_structure": "a calculated one from the Alexandria database"}, "values": {"mean_charges_e": {"Y": 1.73, "Pd": -0.49, "Ga": 0.67}, "charges_of_unlike_sites_e": {"Pd1": -0.58, "Pd2": -0.18, "Pd3": -0.58, "Pd4": -0.57, "Pd5": -0.42}, "mean_basin_volumes_Å3": {"Y": 13.2, "Pd": 17.8, "Ga": 12.2}}, "ground_state": {"method": "r²SCAN", "program": "our DFT code", "energy_above_hull_meV_per_atom": 17, "magnetic_order": "none"}, "run_times": {"this_property": ["Our DFT code, r²SCAN single point with Bader charges (16 atoms, 768 k-points): 23 s on 16 vCPUs (AMD EPYC)."]}}